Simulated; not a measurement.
{"formula": "LiVO2Cl2", "space_group": "P2_1", "property": "refractive index and optical absorption", "method": {"name": "r²SCAN by independent particles, moved to HSE06's gap, without excitons, local fields, phonons or spin–orbit coupling", "program": "dft", "known_error": "In our tests on 54 crystals with direct gaps over 1.2 eV, it missed the refractive index measured below the gap by 3% on average, while Abbe numbers were about a quarter too high, and absorption near the edge was often only half the measured."}, "notes": ["Local fields would lower the index and the absorption most for light polarised perpendicular to its layers. In our tests on four layered semiconductors, that index less the one within the layers was 0.2 to 0.6 too high, so a large birefringence may be half the real one, and a small one many times too small or of the wrong sign.", "The onsets share the error of HSE06's gap. In our tests on 25 oxides of early transition metals to which it gave 2 to 4 eV, HSE06 missed the measured gap, mostly an edge of absorption, by 0.4 eV on average, and was usually too wide.", "Coordinates of k are in the reciprocal axes of the conventional cell.", "The remaining notes are on the crystal's structure and ground state.", "The gap in r²SCAN is typically 20 to 30% too narrow, by our tests."], "values": {"refractive_index_at_long_wavelengths": 2.15, "electronic_permittivity": 4.64, "refractive_index_at_589_nm": 2.38, "refractive_index_at_589_nm_by_polarisation": {"at 34° from c": 2.03, "at 11° from a": 2.4, "along b": 2.67}, "birefringence_at_long_wavelengths": 0.341, "birefringence_at_589_nm": 0.642, "abbe_number": null, "onset_of_direct_absorption_at_1_per_μm_eV": 2.66, "onset_above_band_gap_eV": 0.05, "onset_of_direct_absorption_at_10_per_μm_eV": 2.8, "direct_absorption_at_589_nm_per_μm": 0, "efficiency_of_an_ideal_solar_cell_0.5_μm_thick_by_direct_absorption_percent": 9.5}, "structure": {"cell": {"a": 7.795, "b": 3.434, "c": 7.946, "beta": 112.96}, "sites": [["Li", "2a", 0.1519, 0, 0.2662], ["V", "2a", 0.3297, 0.0313, 0.7428], ["O", "2a", 0.2025, 0.0383, 0.5311], ["O", "2a", 0.3748, 0.5106, 0.8209], ["Cl", "2a", 0.0915, -0.0015, 0.8565], ["Cl", "2a", 0.3813, 0.4983, 0.278]], "relaxed_in": "r²SCAN", "starting_structure": "a calculated one from the Open Quantum Materials Database"}, "ground_state": {"method": "r²SCAN", "program": "dft", "energy_above_hull_meV_per_atom": 33, "magnetic_order": "none"}, "notes_on_the_results": {"notes": ["Every transition is moved up by 0.88 eV, which makes the least direct gap 2.63 eV, as in HSE06. That is also its band gap, to within 0.02 eV.", "The transition across r²SCAN's least direct gap, at the zone-boundary point k = (0.5, 0, 0), is forbidden or nearly so: its Kane energy 2|p|²/m is under 0.01 eV. No transition at that point up to 3.0 eV higher has a mean Kane energy of 1 eV.", "Some polarisation reaches 1 per μm at 2.64 eV, and at 3.39 eV all of them do, a spread of 0.75 eV. The first polarisation lies at 10° from a and the last at 35° from c, 88° apart.", "Up to 10 eV, the mean ε₂, smoothed by 0.1 eV, has peaks of 7.1 at 3.0 eV, 3.6 at 5.2 eV, 5.6 at 6.9 eV and 3.2 at 9.0 eV.", "The mean index rises by 0.3747 from 656 to 486 nm, for an Abbe number of 3.7, which doesn't count, since the crystal absorbs at or near those wavelengths.", "Sunlight (AM1.5G) offers 4.9 mA/cm² above the band gap of 2.61 eV, of which a film 500 nm thick on a mirror, with no reflection at its front, absorbs 4.4. With only the radiative loss of a perfect absorber with that gap, a film's efficiency would be 9.5%."]}, "run_times": {"this_property": ["HSE06 single point with band energies (12 atoms, 48 k-points, bands at 5 k-points): 33 s on 16 vCPUs (Intel Xeon).", "r²SCAN single point with independent-particle optics (12 atoms, 96 k-points, 48-point k-mesh for the optics, 93 bands, k·p interpolation between the k-points): 87 s on 4 vCPUs (Intel Xeon).", "r²SCAN single point with independent-particle optics (12 atoms, 96 k-points, 1 k-point for the optics, 29 empty bands): 38 s on 4 vCPUs (Intel Xeon).", "Together these used 17 vCPU-minutes."]}}